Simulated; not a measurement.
{"formula": "Ba2GdCu3O7", "space_group": "Pmmm", "property": "orbital make-up of the electronic states", "method": {"name": "r²SCAN, with Löwdin's projections of the states", "program": "our DFT code", "known_error": "In our tests on 61 crystals, our DFT code and VASP agreed within 0.05 eV on a centre and 1 point on a share nine times in ten, but another choice of orbitals often changes a share by 10 to 60% of itself, and typically moves a centre by 0.1 eV, or by 0.3 for an early metal's d and 0.7 for a metal's p."}, "notes": ["Our DFT code projects the states on free atoms' orbitals, made orthogonal by Löwdin's method, and our own script averages over energy, so counts and shares are approximate.", "A shell's centre is the mean energy of the middle 80% of its filled states, over all its element's atoms, and its marks are the means around their 10% and 90% points. Its count includes its share of the bonds, so a formally empty shell has one too.", "What a shell has below the lowest energy that is counted, as in the 2s bands of N, O and F, is left out, so its count can be short.", "r²SCAN puts Gd's filled 4f states about 3 eV too high, and its empty ones too low.", "Energies are from the Fermi level, and states are counted down to −12 eV, or −17 for Ba 5p. A shell may have gaps between its marks, so its centre is a mean and needn't be a level. Weight in a distant band can pull a mark far out, and the centre too.", "Densities of states are of both spins, and are converged to about 5%, except beside narrow peaks and in dips. Those at the Fermi level are averaged over about 0.1 eV, so beside a steep edge they take in its tail.", "The rest of the states lies in shells that aren't named, such as most elements' outer s, or in no orbital, as between the atoms. Most metals' empty p shells aren't projected on, so their neighbours' counts and shares take in part of that weight.", "The empty d shell of Ba is projected on for the shares, and not for the counts.", "The d shells of Ba and Gd are wide enough to take in part of the neighbours' states, so their weight in the filled states and at the Fermi level can be too high.", "These states are calculated without spin–orbit coupling, which would split Ba 5p and Gd 4f.", "The remaining notes are on the crystal's structure and ground state.", "Without a U, r²SCAN can turn an insulating oxide or halide with moments into a metal.", "r²SCAN can give a metal moments that are too large, or that the real one lacks, and can choose the wrong order."], "values": {"filled_shells": {"Ba 5p": {"electrons_per_atom": 5.9, "centre_eV": -10.87, "lower_mark_eV": -11.2, "upper_mark_eV": -9.5}, "Gd 5d": {"electrons_per_atom": 1.2, "centre_eV": -3.58, "lower_mark_eV": -5.8, "upper_mark_eV": -1.5}, "Gd 4f": {"electrons_per_atom": 7.1, "centre_eV": -3.07, "lower_mark_eV": -3.5, "upper_mark_eV": -2.6}, "Cu 3d": {"electrons_per_atom": 9.2, "centre_eV": -2.76, "lower_mark_eV": -4.8, "upper_mark_eV": -0.9}, "O 2p": {"electrons_per_atom": 5.1, "centre_eV": -2.65, "lower_mark_eV": -5.3, "upper_mark_eV": -0.6}}, "states_at_the_fermi_level_per_eV_per_atom": 0.2, "mean_states_per_eV_per_atom_in_ranges_from_the_fermi_level": {"−1.5 to 0 eV": 1.0, "−0.3 to 0 eV": 0.44, "0 to 0.3 eV": 0.12, "0 to 1.5 eV": 0.13}, "shares_at_the_fermi_level_percent": {"O 2p": 55, "Cu 3d": 36, "Ba 5d": 1, "the rest": 7}, "states_at_the_fermi_level_per_eV_per_atom_of_its_element": {"Ba 5d": 0.015, "Gd 5d": 0.009, "Gd 4f": 0.01, "Cu 3d": 0.32, "O 2p": 0.21}}, "structure": {"cell": {"a": 3.838, "b": 3.88, "c": 11.662}, "sites": [["Ba", "2q", 0, 0, 0.3187], ["Gd", "1a", 0, 0, 0], ["Cu", "1h", 0.5, 0.5, 0.5], ["Cu", "2t", 0.5, 0.5, 0.1479], ["O", "1d", 0.5, 0, 0.5], ["O", "2r", 0, 0.5, 0.1254], ["O", "2s", 0.5, 0, 0.1253], ["O", "2t", 0.5, 0.5, 0.3416]], "relaxed_in": "r²SCAN", "starting_structure": "a calculated one from the Materials Project"}, "ground_state": {"method": "r²SCAN", "program": "our DFT code", "energy_above_hull_meV_per_atom": 6, "magnetic_order": "antiferromagnetic"}, "notes_on_the_results": {"notes": ["Within 1.5 eV of the Fermi level the density of states, per eV and atom and averaged over about 0.1 eV, is highest (1.54) at −1.00 eV. It stays above half of that from −1.98 to −0.53 eV, which reaches beyond those 1.5 eV. Within 1.5 eV of the Fermi level it is lowest (0.071) at +0.30 eV."]}, "run_times": {"this_property": ["Our DFT code, r²SCAN single point with density of states, 2 runs (26 atoms, 7×7×7 k-mesh, 13×13×13 k-mesh for the density of states, spin-polarised): 5.8 to 7.2 min each on 16 vCPUs (AMD EPYC).", "Of these, the runs added for the analysis of the shells (methods run: r²SCAN) used 1.9 vCPU-hours.", "Of these, the runs added for the analysis of the Fermi level (methods run: r²SCAN) used 94 vCPU-minutes.", "A calculation may also rest on runs that weren't added for it."]}}